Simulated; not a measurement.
{"formula": "CaLa2AlO", "space_group": "P4/mmm", "property": "relaxed structure and formation energy", "method": {"name": "r²SCAN", "program": "dft", "known_error": "On compounds other than oxides and halides in our tests, it missed measured formation enthalpies by 0.06 eV per atom and volumes by 1.6% on average. Its competing phases and elements may have used any of our builds. Put on one zero, their energies agreed within 0.13 meV per atom in nine of ten, but about one magnetic run in fifty ended in another state."}, "notes": ["A learned potential took the relaxation's first steps, and DFT finished it. No distortion of lower symmetry was looked for, except any that an order of spins or orbitals brings, so the crystal may be unstable against one.", "The hull is built from a list of measured and predicted phases of these elements, in the same method. Most of those were relaxed by a learned potential and then loosely by DFT, which in a few left the potential's cell as it was.", "The states at the Fermi level are averaged over about 0.1 eV.", "The formation energy is relative to fcc Ca, double hcp La, fcc Al and O₂ molecules.", "Our list of phases has no other structure of this formula, so none was compared."], "structure": {"cell": {"a": 5.062, "c": 4.795}, "sites": [["Ca", "1a", 0, 0, 0], ["La", "2e", 0, 0.5, 0.5], ["Al", "1c", 0.5, 0.5, 0], ["O", "1b", 0, 0, 0.5]], "relaxed_in": "r²SCAN", "before_relaxation": {"source": "a calculated one from the Alexandria database", "space_group": "P4/mmm", "cell": {"a": 5.058, "c": 4.823}, "sites": [["Ca", "1a", 0, 0, 0], ["La", "2e", 0, 0.5, 0.5], ["Al", "1c", 0.5, 0.5, 0], ["O", "1b", 0, 0, 0.5]]}}, "values": {"formation_energy_eV_per_atom": -1.438, "energy_above_hull_meV_per_atom": 46, "cohesive_energy_eV_per_atom": 4.71, "band_gap_eV": 0.0, "states_at_fermi_level_per_eV_per_atom": 0.46, "unenhanced_sommerfeld_coefficient_mJ_per_K2_per_mol_of_atoms": 1.09, "density_g_per_cm3": 4.88, "volume_Å3_per_atom": 24.58, "magnetic_order": "none", "dimensions_of_bonding": 3, "is_polar": false, "nearest_neighbours_Å": {"Ca–O": 2.4, "La–O": 2.53, "La–Al": 3.49}, "neighbours": {"Ca": "2 O at 2.40 Å (180° apart), 8 La at 3.49 Å and 4 Al at 3.58 Å", "La": "2 O at 2.53 Å (180° apart), 4 Ca at 3.49 Å, 4 Al at 3.49 Å and 4 La at 3.58 Å", "Al": "8 La at 3.49 Å and 4 Ca at 3.58 Å [cuboctahedron]", "O": "2 Ca at 2.40 Å and 4 La at 2.53 Å [OCa₂La₄ octahedron]"}, "lowest_mixture_of_other_formulas": [{"formula": "La3Al", "space_group": "P6_3/mmc", "share_of_atoms": 0.4, "formation_energy_eV_per_atom": -0.259, "structure_is_from": "the Materials Project"}, {"formula": "CaO", "space_group": "Fm-3m", "share_of_atoms": 0.4, "formation_energy_eV_per_atom": -3.219, "structure_is_from": "the Materials Project"}, {"formula": "LaAl", "space_group": "Cmcm", "share_of_atoms": 0.2, "formation_energy_eV_per_atom": -0.466, "structure_is_from": "the Materials Project"}], "energy_above_that_mixture_meV_per_atom": 46}, "notes_on_the_results": {"notes": ["No lower state came from starting with parallel or opposed spins."]}, "run_times": {"relaxation_and_ground_state": ["The learned potential PET-MAD, first guess at the structure, which DFT may not use (5 atoms): 15 s on 4 vCPUs (AMD EPYC).", "r²SCAN single point, 12 runs: from 5 s (5 atoms, 250 k-points, light settings) to 22 s (10 atoms, 128 k-points, spin-polarised, light settings) on 4 vCPUs (Intel Xeon), summing to 2.9 min.", "r²SCAN relaxation (5 atoms, 320 k-points, 5 steps): 25 s on 4 vCPUs (Intel Xeon).", "r²SCAN single point with band energies (5 atoms, 360 k-points, bands at 183 k-points): 30 s on 4 vCPUs (Intel Xeon).", "Together these used 16 vCPU-minutes."]}}